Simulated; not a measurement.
{"material": "amorphous SiO₂/largely crystalline HfO₂ with an oxide layer of 75% Te and 25% Dy", "family": "dipole layers between amorphous silica and largely crystalline hafnia", "design": {"dopant": "Te", "codopant": "Dy", "share": 25}, "added_cations_1e14_per_cm2": {"Dy": 1.81, "Te": 5.44}, "method": "Learned potentials made this structure. NEP89 quenched the two films, and PET-MAD relaxed them, and then, with every mass set to 25 u, melted the middle of the stack at 5000 K, held it at 3200 K for 4.5 ps, cooled it to 1400 K in 9 ps and then to 100 K, and relaxed it. r²SCAN in our DFT code at 500 eV (PAW, Γ point, dipole correction) then relaxed it for up to 12 steps, towards 0.12 eV/Å. Atoms tagged 0 stayed where the potentials put them, and those tagged 2 moved as one body. The undoped stacks' and crystalline oxides' values were calculated beforehand in our DFT code, with the same PAW files. A threshold shift is the vacuum step of a blank, which is the same stack with a layer of HfO₂, less this stack's. The learned potential is poor for open 4f shells, so it melted Y in place of Dy, and only the DFT relaxation tells the two apart. There Dy is trivalent, with its 4f electrons held in the core, so their levels are left out of the gap.", "check_against_measurements": "This method missed its check: for six elements, differences between mean shifts were 0.32 V off, where 0.25 was allowed and predicting no change gives 0.44. That supports a large change's direction, and not its size. The other quantities are unchecked. Measured with Dy alone, in other stacks: about −0.25 V from a 1 nm cap, of which an unknown share reached the interface (Van Elshocht et al., Journal of Vacuum Science and Technology B 27, 209, 2009). No measured shift was compared for Te.", "limits": "There is no silicon channel, gate metal or fixed charge, and the layer was put at the interface by hand. The potentials have no explicit long-range electrostatics. PET-MAD's energies favour large dipoles more than r²SCAN's do, so it probably exaggerates differences between layers. The slab's free faces can set its gap. The melt's height is fixed by an assumed volume for each oxide, which the added thickness mostly repeats.", "note": "This is one small glass. Its step scatters from glass to glass by 0.6 to 1.2 V, depending on the layer, so only the mean of many is a prediction. A state's shares are as our DFT code divides it among the atoms, and another division would give other shares.", "caution": "Some of these results are doubtful; see the notes after them.", "zero_of_the_shifts": "The blank only adds HfO₂ to HfO₂, which should shift nothing, yet its vacuum step lies 0.26 ± 0.05 V from that of the stack with no layer, for an unknown cause. So the zero of these shifts is unsure by about that much, and those from the blank were mostly more negative than the measured ones.", "threshold_shift_of_all_cells_V": {"mean": -0.775, "standard_error": 0.076, "cells": 127, "mean_from_the_stack_with_no_layer": -0.503}, "r2SCAN": {"vacuum_step_hafnia_less_silica_eV": -0.07, "slab_gap_eV": 3.45, "highest_filled_state_shares": {"O": 0.95, "Si": 0.0, "Hf": 0.04, "Te": 0.0, "Dy": 0.0}, "lowest_empty_state_shares": {"O": 0.44, "Si": 0.0, "Hf": 0.03, "Te": 0.52, "Dy": 0.0}, "threshold_shift_V": -1.225, "largest_force_left_eV_per_angstrom": 0.11, "dopants": {"Dy": {"effective_coordination_number": 6.28, "oxygen_bond_angstrom": 2.276, "share_of_its_oxygens_on_Si": 0.0, "share_of_its_oxygens_on_Hf": 0.73}, "Te": {"effective_coordination_number": 3.19, "oxygen_bond_angstrom": 1.913, "share_of_its_oxygens_on_Si": 0.11, "share_of_its_oxygens_on_Hf": 0.5}}, "Si_O_Si_bridges": 47, "oxygens_on_one_Si": 2, "O_O_bonds": 0}, "structure_from_the_learned_potentials": {"cell_angstrom": [10.5, 10.5, 30.0], "elements": "O O Si O O O O Si O O O Si O O O Si O Si Si O O O O O O O Si O Si Si O O O Si O O Si O Si O Si O O O O Si O O Si O Si O O O O Si O O Si O O Si Si O O Si Si O Si Si O O O O Hf O O O O O O O O O Hf Hf O Hf Hf O O Hf O Hf O O O Hf O Hf Hf O O O O O O Hf Hf O O O Hf Hf O O Hf O Hf O O Hf O O O Hf O O O O Hf Hf O Hf O O O Hf O O O O Hf Hf O Te O O Te Dy O Te Te O O O O Te O O Te O Dy O O O O", "tags": "10001001100001100100101100100110101011111001100111110011100001001111001122121112221222121112211211212121222122111212121122221221111222112111212111111111111111111111111", "positions_angstrom": [[6.399, 9.039, 9.984], [10.329, 9.98, 5.532], [3.38, 1.358, 6.235], [6.757, 5.049, 8.428], [0.582, 9.248, 10.091], [6.169, 8.656, 5.731], [4.841, 9.188, 7.914], [3.455, 9.092, 11.798], [5.285, 5.356, 12.886], [3.032, 5.545, 5.306], [8.821, 7.913, 5.608], [7.364, 7.682, 6.275], [7.902, 3.769, 6.46], [8.382, 7.305, 10.181], [3.361, 1.87, 10.497], [0.332, 0.782, 6.35], [10.494, 8.426, 7.64], [4.288, 2.035, 9.189], [10.331, 9.633, 8.729], [9.469, 2.91, 8.456], [9.184, 3.777, 10.903], [4.723, 3.605, 9.056], [6.697, 4.086, 10.821], [5.424, 0.872, 9.403], [10.488, 4.592, 6.752], [1.016, 7.548, 5.341], [10.272, 3.346, 9.791], [3.54, 8.05, 5.969], [9.413, 3.357, 6.895], [5.418, 6.677, 11.942], [0.386, 1.28, 15.667], [0.295, 0.471, 7.953], [0.527, 2.171, 10.625], [10.304, 8.426, 6.01], [4.303, 7.8, 12.286], [1.853, 0.997, 5.914], [0.396, 9.17, 11.702], [6.843, 7.453, 12.246], [3.554, 1.596, 12.074], [7.198, 3.582, 13.163], [0.542, 1.711, 12.208], [9.912, 2.078, 6.028], [6.963, 6.157, 5.971], [5.217, 6.089, 10.395], [0.816, 4.515, 9.246], [3.625, 4.202, 6.073], [1.872, 6.428, 7.472], [1.904, 8.727, 12.167], [7.746, 8.495, 9.283], [3.771, 9.34, 10.225], [5.783, 4.721, 9.663], [9.682, 8.154, 12.2], [3.558, 1.579, 7.842], [3.666, 2.724, 5.383], [4.686, 2.636, 12.617], [5.09, 9.768, 9.379], [3.9, 0.036, 12.464], [4.324, 0.111, 5.768], [2.386, 6.914, 5.988], [5.187, 4.408, 6.44], [7.48, 7.823, 7.874], [8.399, 7.199, 11.793], [4.714, 9.126, 6.312], [2.556, 3.998, 7.296], [2.872, 7.176, 20.749], [7.96, 4.232, 11.83], [5.555, 3.817, 13.362], [8.099, 2.342, 19.128], [6.7, 4.818, 6.817], [1.29, 4.928, 7.708], [8.583, 5.673, 12.329], [8.756, 9.751, 9.133], [6.393, 5.74, 24.629], [1.143, 8.494, 22.869], [9.825, 8.648, 19.329], [1.135, 5.766, 22.677], [4.686, 4.794, 19.044], [0.303, 9.126, 16.779], [8.122, 7.578, 19.147], [4.647, 8.496, 22.857], [4.646, 0.521, 22.672], [6.394, 0.49, 24.625], [0.454, 6.969, 14.646], [2.891, 5.742, 24.623], [9.896, 9.614, 23.166], [8.141, 1.777, 24.262], [1.053, 1.924, 18.63], [8.142, 7.026, 24.259], [1.169, 0.792, 20.606], [9.985, 1.917, 20.724], [6.399, 1.92, 20.898], [4.643, 1.779, 24.256], [4.642, 3.245, 22.866], [1.448, 0.463, 17.205], [1.198, 9.971, 19.049], [9.893, 8.179, 24.694], [4.801, 2.172, 18.967], [4.669, 0.881, 20.59], [6.391, 8.181, 24.681], [4.605, 6.075, 20.575], [4.643, 7.031, 24.25], [2.651, 5.101, 14.124], [6.391, 2.931, 24.69], [3.015, 1.641, 16.586], [1.139, 3.242, 22.866], [9.89, 5.737, 24.629], [8.149, 8.491, 22.868], [6.418, 8.741, 19.244], [9.888, 4.361, 23.159], [9.89, 2.929, 24.686], [6.547, 4.101, 17.315], [9.826, 4.625, 20.98], [8.146, 6.115, 20.583], [2.89, 4.362, 23.159], [9.917, 9.851, 20.992], [2.896, 8.18, 24.68], [2.965, 8.682, 19.383], [9.896, 0.488, 24.638], [9.931, 3.336, 19.212], [1.041, 4.64, 19.018], [2.89, 2.93, 24.686], [2.896, 9.613, 23.155], [8.148, 0.515, 22.681], [4.644, 5.766, 22.673], [9.964, 7.174, 20.745], [1.141, 1.777, 24.258], [2.897, 0.489, 24.623], [6.492, 4.653, 20.939], [9.727, 6.732, 17.255], [6.498, 9.89, 20.981], [6.358, 3.359, 19.309], [6.393, 4.362, 23.16], [8.139, 3.238, 22.866], [1.14, 7.028, 24.258], [6.037, 9.275, 17.202], [0.322, 4.221, 15.158], [8.14, 5.765, 22.677], [1.15, 5.949, 20.531], [2.872, 4.666, 21.006], [2.799, 9.847, 21.062], [1.138, 0.519, 22.677], [0.096, 0.143, 12.281], [6.4, 9.614, 23.155], [8.142, 0.835, 20.554], [2.852, 1.873, 20.682], [8.114, 5.261, 16.918], [1.206, 7.475, 18.853], [5.031, 3.71, 14.921], [0.907, 7.314, 16.714], [4.916, 5.823, 17.078], [4.241, 7.486, 15.759], [0.875, 5.403, 13.7], [4.566, 9.286, 16.081], [10.133, 2.583, 13.191], [3.17, 4.313, 16.816], [6.309, 7.193, 20.717], [8.225, 10.022, 19.011], [9.638, 2.633, 15.31], [4.615, 9.896, 19.292], [2.097, 1.884, 12.723], [3.106, 3.186, 15.347], [6.907, 6.682, 16.891], [2.908, 3.376, 19.037], [9.634, 3.224, 17.149], [4.568, 7.39, 18.798], [8.414, 4.95, 18.857], [2.972, 9.444, 17.226]]}, "structure_after_r2SCAN": {"cell_angstrom": [10.5, 10.5, 30.0], "elements": "O O Si O O O O Si O O O Si O O O Si O Si Si O O O O O O O Si O Si Si O O O Si O O Si O Si O Si O O O O Si O O Si O Si O O O O Si O O Si O O Si Si O O Si Si O Si Si O O O O Hf O O O O O O O O O Hf Hf O Hf Hf O O Hf O Hf O O O Hf O Hf Hf O O O O O O Hf Hf O O O Hf Hf O O Hf O Hf O O Hf O O O Hf O O O O Hf Hf O Hf O O O Hf O O O O Hf Hf O Te O O Te Dy O Te Te O O O O Te O O Te O Dy O O O O", "tags": "10001001100001100100101100100110101011111001100111110011100001001111001122121112221222121112211211212121222122111212121122221221111222112111212111111111111111111111111", "positions_angstrom": [[6.412, 9.036, 9.976], [10.329, 9.98, 5.532], [3.38, 1.358, 6.235], [6.757, 5.049, 8.428], [0.586, 9.278, 10.093], [6.169, 8.656, 5.731], [4.841, 9.188, 7.914], [3.504, 9.112, 11.806], [5.416, 5.364, 12.87], [3.032, 5.545, 5.306], [8.821, 7.913, 5.608], [7.364, 7.682, 6.275], [7.902, 3.769, 6.46], [8.43, 7.325, 10.168], [3.409, 1.855, 10.508], [0.332, 0.782, 6.35], [10.494, 8.426, 7.64], [4.307, 2.031, 9.187], [10.331, 9.633, 8.729], [9.469, 2.91, 8.456], [9.234, 3.803, 10.877], [4.723, 3.605, 9.056], [6.75, 4.086, 10.805], [5.456, 0.875, 9.365], [10.488, 4.592, 6.752], [1.016, 7.548, 5.341], [10.308, 3.338, 9.785], [3.54, 8.05, 5.969], [9.413, 3.357, 6.895], [5.475, 6.695, 11.937], [0.871, 1.682, 15.697], [0.295, 0.471, 7.953], [0.578, 2.191, 10.636], [10.304, 8.426, 6.01], [4.344, 7.806, 12.267], [1.853, 0.997, 5.914], [0.436, 9.221, 11.713], [6.891, 7.493, 12.223], [3.623, 1.617, 12.093], [7.312, 3.566, 13.126], [0.619, 1.769, 12.242], [9.912, 2.078, 6.028], [6.963, 6.157, 5.971], [5.246, 6.088, 10.397], [0.835, 4.516, 9.234], [3.625, 4.202, 6.073], [1.872, 6.428, 7.472], [1.946, 8.752, 12.148], [7.761, 8.498, 9.28], [3.797, 9.368, 10.228], [5.799, 4.713, 9.674], [9.716, 8.203, 12.196], [3.558, 1.579, 7.842], [3.666, 2.724, 5.383], [4.772, 2.66, 12.596], [5.112, 9.775, 9.375], [3.964, 0.049, 12.475], [4.324, 0.111, 5.768], [2.386, 6.914, 5.988], [5.187, 4.408, 6.44], [7.48, 7.823, 7.874], [8.447, 7.23, 11.785], [4.714, 9.126, 6.312], [2.556, 3.998, 7.296], [3.376, 7.52, 20.756], [8.029, 4.254, 11.809], [5.689, 3.819, 13.324], [8.622, 2.681, 19.123], [6.7, 4.818, 6.817], [1.29, 4.928, 7.708], [8.634, 5.704, 12.303], [8.754, 9.763, 9.108], [6.919, 6.082, 24.645], [1.669, 8.836, 22.884], [10.334, 8.961, 19.361], [1.661, 6.108, 22.693], [5.214, 5.13, 19.063], [0.97, 9.502, 16.581], [8.63, 7.921, 19.25], [5.173, 8.838, 22.872], [5.172, 0.863, 22.687], [6.92, 0.832, 24.64], [0.672, 7.258, 14.695], [3.417, 6.083, 24.638], [10.422, 9.956, 23.182], [8.668, 2.119, 24.277], [1.586, 2.265, 18.622], [8.668, 7.368, 24.274], [1.685, 1.117, 20.613], [10.512, 2.26, 20.722], [6.926, 2.28, 20.9], [5.169, 2.121, 24.271], [5.168, 3.586, 22.882], [1.95, 0.786, 17.192], [1.674, 10.294, 19.024], [10.419, 8.521, 24.709], [5.327, 2.505, 18.969], [5.199, 1.232, 20.612], [6.917, 8.523, 24.696], [5.115, 6.417, 20.598], [5.169, 7.373, 24.266], [2.903, 5.503, 14.121], [6.917, 3.273, 24.706], [3.536, 1.931, 16.531], [1.665, 3.584, 22.881], [10.416, 6.079, 24.645], [8.675, 8.833, 22.884], [6.935, 9.076, 19.268], [10.414, 4.703, 23.174], [10.416, 3.271, 24.702], [7.065, 4.511, 17.282], [10.34, 4.962, 20.991], [8.661, 6.445, 20.629], [3.416, 4.704, 23.174], [10.44, 10.192, 21.008], [3.422, 8.522, 24.695], [3.478, 9.028, 19.392], [10.422, 0.83, 24.653], [10.456, 3.671, 19.213], [1.556, 4.987, 19.038], [3.417, 3.272, 24.701], [3.422, 9.955, 23.17], [8.675, 0.857, 22.696], [5.17, 6.108, 22.689], [10.522, 7.505, 20.753], [1.667, 2.119, 24.273], [3.424, 0.831, 24.638], [7.028, 4.992, 20.938], [10.181, 7.315, 17.35], [7.042, 10.243, 20.992], [6.876, 3.696, 19.303], [6.919, 4.704, 23.176], [8.666, 3.58, 22.882], [1.666, 7.37, 24.273], [6.554, 9.676, 17.242], [0.516, 4.521, 15.002], [8.666, 6.107, 22.692], [1.678, 6.278, 20.556], [3.401, 5.0, 21.012], [3.283, 10.18, 21.064], [1.665, 0.861, 22.692], [0.17, 0.194, 12.294], [6.926, 9.956, 23.171], [8.672, 1.177, 20.565], [3.37, 2.206, 20.694], [8.598, 5.713, 16.974], [1.762, 7.814, 18.782], [5.257, 3.707, 14.896], [1.387, 7.666, 16.703], [5.374, 6.205, 17.133], [4.786, 7.893, 15.799], [1.152, 5.776, 13.668], [5.108, 9.689, 16.109], [10.232, 2.658, 13.216], [3.63, 4.648, 16.85], [6.794, 7.538, 20.748], [8.764, 10.354, 19.019], [9.986, 2.903, 15.38], [5.142, 10.219, 19.353], [2.181, 1.93, 12.739], [3.374, 3.496, 15.428], [7.368, 7.092, 17.051], [3.43, 3.722, 19.09], [10.157, 3.613, 17.148], [5.064, 7.724, 18.807], [8.94, 5.317, 18.863], [3.548, 9.837, 17.268]]}, "notes_on_the_results": {"known_limit": "Where our DFT code holds a lanthanide's 4f shell in the core, it uses pslibrary's PAW files with an added f projector. That projector was set by agreement with VASP, so a repeat in VASP isn't wholly independent. "}, "run_times": ["melt and quench of 2 cells with the learned potential PET-MAD, 64 runs (167 atoms): 2,079 to 9,464 s each on 4 vCPUs (AMD EPYC, Intel Xeon).", "r²SCAN relaxation in our DFT code, 127 runs (167 atoms): 166 to 764 s each on 16 vCPUs (AMD EPYC, Intel Xeon).", "HSE06 single point in our DFT code, 4 runs (167 atoms): 463 to 773 s each on 16 vCPUs (AMD EPYC)."]}